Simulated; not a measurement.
{"step": "Si–O + H₂ → Si–H + H–O", "site": "one of the stack's own Si–O bonds", "place": "0.1 Å into the amorphous InGaZnO₄ from interface 2, amorphous InGaZnO₄ over amorphous SiO₂", "stack": "amorphous SiO₂ on amorphous InGaZnO₄", "series": ["the reactions of one bond (at Si156–O185, one of the stack's own Si–O bonds) in a stack of amorphous SiO₂ on amorphous InGaZnO₄, by the reagent"], "model": "The clean cell has 245 atoms and is 11.0 × 11.0 Å in the plane. It repeats 14 Å of amorphous InGaZnO₄ and 12 Å of amorphous SiO₂, with no vacuum. The periodic stack has 14 Å of amorphous InGaZnO₄ and 12 Å of amorphous SiO₂, with two abrupt interfaces and no hydrogen. Both glasses were melted and quenched together, with walls to keep their cations from mixing, on the learned potential NEP89, and then annealed on the learned potential PET-MAD, while a restraint kept the layers from polarising along the normal. This one was chosen from 8 that r²SCAN relaxed, by their energies, gaps, built-in fields and odd coordinations. r²SCAN aged it by keeping whichever of 644 local disturbances lowered it, and relaxed its atoms and its period at a fixed area. The disorder of so small a cell leaves a built-in field of about 0.6 V/nm in the amorphous SiO₂, in r²SCAN. It is one model of many possible local structures.", "method": "Plane-wave PAW DFT in our DFT code, with waves that fade out about a cutoff of 510 eV and end at 561, the one k-point (¼, ¼, ¼) and 0.01 eV of Gaussian smearing. A model of springs sketched routes for this step, with its possible partners and the sides from which they meet. A learned potential followed those, and proposed 2 routes. The meta-GGA r²SCAN took a single point at each one's top, and relaxed the ends of each, with all atoms free in a fixed lattice. It ran a climbing-image nudged elastic band of five inner images on 2 of them, and the one with about the lowest top is given, with a preference for the named bonds and for low ends. The screened hybrid HSE06 then relaxed that route's ends and band again. The values in the double range-separated hybrid HISS are single points on HSE06's structures. The values in r²SCAN+rVV10 and the GGA RPBE are single points on r²SCAN's structures. The periodic images of each stage's fitted dipole are removed by this study's own model of layered dielectrics. Every functional's start, top and end were solved with a search for lower electronic states. This is one step at one site of one model, and another mechanism can be lower. The energies have no vibrations, tunnelling or temperature.", "known_errors": "Against 10 measured activation energies of H₂'s reaction with dangling bonds and of the H's loss, with zero-point terms, HSE06 was 0.35 eV off on average (16% of their size). That missed our marks, but beat predicting no change between like cases. The others' mean misses were: HISS 0.36 eV (17%), r²SCAN 0.39 eV (18%). At the Si and Ge of a channel, its barriers counted from H₂ in the gas were on average 0.33 eV too low (21%), and its energies to free an H atom 0.48 eV too high (18%). Some of the measured barriers count from H₂ dissolved in the oxide, which could move that first error by 0.1 eV (6%) either way. Those are all in Si, SiGe, SiC or SiO₂, and no other material's, passivant's or step's energy was checked. In 162 cases drawn at random, a wider search from another seed found a top over 0.1 eV lower in r²SCAN for 11, by up to 1.05 eV (65% of its barrier). In 124 cases, VASP's r²SCAN barrier on the same structures differed by 0.01 eV on average (0.9%).", "notes": ["In HSE06 and r²SCAN the program warned that an end may lie above its minimum, which would make the barrier from it too low.", "In HSE06 the path passes a well of at least 0.71 eV, so it is more than one step, and only one of its tops was climbed.", "In HSE06 the path dips at least 0.30 eV under its start on that side of the top, so the barrier from that dip is higher.", "In HSE06 the path dips at least 0.71 eV under its end on that side of the top, so the barrier from that dip is higher.", "In r²SCAN the path passes a well of at least 0.72 eV, so it is more than one step, and only one of its tops was climbed.", "In r²SCAN the path dips at least 0.18 eV under its start on that side of the top, so the barrier from that dip is higher.", "In r²SCAN the path dips at least 0.72 eV under its end on that side of the top, so the barrier from that dip is higher.", "In r²SCAN another route's end, with the products placed otherwise, lies 0.10 eV under this one's, so the barrier from there is that much higher."], "conventions": "The reaction energy is the end's less the start's. Each is this route's own local minimum, with the reactants or the products side by side, and their lowest form can lie well under it. Atoms keep their numbers in the clean stack, but for added ones and the site's own H, which follow those, and z runs across the layers. Each near atom is given in one periodic image, so a bond may cross the cell's edge. An IAO charge is an atom's charge in our DFT code's intrinsic atomic orbitals.", "bonds_in_HSE06": {"broken": ["In29–O119", "Zn43–O87", "Si156–O185", "H246–H247"], "formed": ["Ga6–O213", "In29–O211", "Zn43–H246", "Si156–H246", "O185–H247"]}, "barrier_eV": {"HSE06": 1.86, "HISS": 1.84, "r²SCAN": 1.8, "r²SCAN+rVV10": 1.8, "RPBE": 1.83}, "reverse_barrier_eV": {"HSE06": 0.59, "HISS": 0.52, "r²SCAN": 0.52, "r²SCAN+rVV10": 0.53, "RPBE": 0.6}, "reaction_energy_eV": {"HSE06": 1.27, "HISS": 1.32, "r²SCAN": 1.29, "r²SCAN+rVV10": 1.27, "RPBE": 1.23}, "eV over the neutral site alone and H₂ in the gas": {"start": {"HSE06": 0.33, "HISS": 0.26, "r²SCAN": 0.26, "r²SCAN+rVV10": 0.15, "RPBE": 0.67}, "top": {"HSE06": 2.18, "HISS": 2.1, "r²SCAN": 2.06, "r²SCAN+rVV10": 1.95, "RPBE": 2.5}, "end": {"HSE06": 1.6, "HISS": 1.58, "r²SCAN": 1.54, "r²SCAN+rVV10": 1.42, "RPBE": 1.89}}, "agreement_of_the_functionals": {"spread_of_the_barrier": "0.06 eV, or 3% of HSE06's barrier", "all_give_the_reaction_energy_one_sign": true}, "paths": {"HSE06": {"distance_along_it_angstrom": [0.0, 4.83, 9.87, 13.75, 16.94, 19.31, 21.92], "uncorrected_energy_eV": [0.0, -0.3, 0.03, 1.86, 1.53, 0.57, 1.28], "lengths_angstrom": {"Ga6–O213": [2.48, 2.38, 2.44, 2.43, 2.56, 2.49, 2.08], "In29–O119": [2.29, 2.31, 2.3, 2.33, 2.46, 2.51, 2.96], "In29–O211": [3.75, 3.66, 3.7, 3.22, 2.34, 2.4, 2.21], "Zn43–O87": [2.15, 2.15, 2.15, 2.11, 3.05, 3.56, 3.01], "Zn43–H246": [3.88, 6.28, 3.57, 2.39, 1.6, 1.61, 1.91], "Si156–O185": [1.69, 1.7, 1.7, 2.88, 3.61, 3.74, 2.93], "Si156–H246": [2.85, 6.13, 3.3, 3.34, 2.98, 3.64, 1.54], "O185–H247": [4.73, 6.94, 4.22, 2.57, 1.08, 0.97, 0.97], "H246–H247": [0.74, 0.74, 0.74, 0.74, 1.12, 2.68, 2.14]}}, "r²SCAN": {"distance_along_it_angstrom": [0.0, 3.91, 9.68, 12.11, 15.29, 17.6, 20.29], "uncorrected_energy_eV": [0.0, -0.18, 0.23, 1.81, 1.6, 0.57, 1.29], "lengths_angstrom": {"Ga6–O213": [2.43, 2.36, 2.4, 2.42, 2.55, 2.5, 2.08], "In29–O119": [2.31, 2.33, 2.33, 2.34, 2.46, 2.49, 2.94], "In29–O211": [3.72, 3.67, 3.58, 3.19, 2.38, 2.41, 2.21], "Zn43–O87": [2.14, 2.14, 2.14, 2.1, 3.25, 3.67, 2.98], "Zn43–H246": [3.92, 5.55, 2.73, 2.39, 1.67, 1.59, 1.88], "Si156–O185": [1.69, 1.7, 1.7, 2.86, 3.61, 3.7, 2.91], "Si156–H246": [2.87, 5.15, 2.91, 3.33, 3.05, 3.71, 1.54], "O185–H247": [4.73, 6.63, 3.01, 2.52, 1.32, 0.97, 0.97], "H246–H247": [0.74, 0.74, 0.74, 0.74, 0.91, 2.64, 2.19]}}}, "hydrogen's_vibrations_in_r²SCAN": {"moving_atoms_with_all_others_held": ["H246", "H247"], "harmonic_modes_per_cm": {"start": [257, 319, 360, 545, 613, 4448], "top": [286, 363, 395, 514, 714, 4425], "end": [728, 794, 969, 1185, 1883, 3481], "H₂ in the gas": [4437]}, "note": "The top's unstable mode needs atoms that are held here, so it isn't among these, and the top's zero-point term keeps a mode too many.", "zero_point_energy_to_add_eV": {"barrier": {"H": 0.01, "D": 0.007}, "top_over_H₂_in_the_gas": {"H": 0.14, "D": 0.1}, "reverse_barrier": {"H": -0.145, "D": -0.103}, "reaction_energy": {"H": 0.155, "D": 0.11}}}, "electrons_in_HSE06": {"gap of amorphous InGaZnO₄, eV": 2.62, "start": {"iao_charges": {"H246": -0.01, "H247": 0.01, "Si156": 1.75, "O185": -0.86}}, "top": {"iao_charges": {"H246": 0.01, "H247": -0.01, "Si156": 1.79, "O185": -0.86}}, "end": {"iao_charges": {"H246": -0.29, "H247": 0.39, "Si156": 1.56, "O185": -0.77}}}, "ends_in_HSE06": {"start": [{"atom": "H246", "bonds_angstrom": {"H247": 0.74}}, {"atom": "H247", "bonds_angstrom": {"H246": 0.74}}, {"atom": "Si156", "bonds_angstrom": {"O211": 1.569, "O195": 1.622, "O81": 1.64, "O185": 1.691}, "bond_angles_degrees": [103.1, 103.3, 109.3, 109.4, 110.4, 120.7]}, {"atom": "O185", "bonds_angstrom": {"Si156": 1.691, "Ga8": 1.874, "In34": 2.262}, "bond_angles_degrees": [95.3, 129.9, 133.4]}], "end": [{"atom": "H246", "bonds_angstrom": {"Si156": 1.535, "Zn43": 1.911}, "bond_angles_degrees": [99.4]}, {"atom": "H247", "bonds_angstrom": {"O185": 0.968}}, {"atom": "Si156", "bonds_angstrom": {"H246": 1.535, "O211": 1.607, "O81": 1.609, "O195": 1.615}, "bond_angles_degrees": [92.8, 104.7, 108.8, 110.2, 117.3, 122.0]}, {"atom": "O185", "bonds_angstrom": {"H247": 0.968, "Ga8": 1.879, "In34": 2.14}, "bond_angles_degrees": [102.6, 107.7, 111.4]}]}, "near_atoms_in_HSE06_angstrom": {"start": {"H247": [3.77, -1.09, -0.41], "H246": [3.51, -0.62, 0.1], "O216": [0.24, -1.12, -1.87], "O185": [-0.46, -1.74, 1.58], "Zn43": [0.8, 1.45, 1.95], "O87": [-1.33, 1.21, 1.8], "O195": [1.52, -2.38, 0.03], "O138": [1.09, 2.53, 0.4], "O211": [1.67, -0.16, 1.69], "Ga8": [-1.79, -0.52, 2.12], "O235": [-2.02, 0.12, -2.05], "Si172": [-1.34, -1.35, -2.17], "Si156": [1.22, -1.64, 1.45], "Si141": [1.31, -2.28, -1.56], "O210": [-1.99, -2.36, -1.12], "In34": [-1.91, -3.23, 0.69], "O99": [3.7, 1.76, -0.1], "O129": [2.71, -1.95, -2.24], "O103": [-3.27, -1.35, 1.37], "O81": [1.91, -2.63, 2.55], "O187": [-2.04, -0.9, 3.87], "In23": [0.52, -4.07, 3.25], "O118": [-5.02, 0.33, 0.2], "O92": [-1.44, -4.24, 2.5], "O213": [5.14, -1.17, 2.22], "Si153": [-4.88, -1.14, 0.95], "Si152": [5.21, 1.76, 0.52], "O94": [-5.22, -2.54, 0.15], "In29": [4.85, 0.35, 3.6], "Ga6": [3.83, -2.97, 3.32], "O119": [-4.96, 1.86, 4.84]}, "top, those over 0.1 Å from the start": {"H247": [0.0, 0.0, 0.0], "H246": [0.2, 0.68, -0.2], "O185": [-0.62, -1.91, 1.59], "Zn43": [0.7, 1.44, 2.01], "O87": [-1.39, 1.13, 1.85], "O195": [1.95, -1.96, 0.02], "O211": [2.0, 0.05, 1.95], "Ga8": [-1.85, -0.63, 2.12], "O235": [-1.95, 0.13, -2.12], "Si156": [2.21, -1.4, 1.47], "Si141": [1.43, -2.2, -1.51], "O210": [-2.09, -2.3, -1.12], "In34": [-2.07, -3.25, 0.66], "O129": [2.75, -1.88, -2.32], "O103": [-3.52, -1.35, 1.52], "O81": [2.27, -2.59, 2.5], "In23": [0.29, -3.56, 2.8], "O118": [-5.16, 0.26, 0.13], "O92": [-1.7, -4.21, 2.56], "O213": [4.71, -1.19, 2.01], "Si153": [-5.06, -1.18, 0.91], "O94": [-5.32, -2.6, 0.11], "In29": [4.76, 0.31, 3.59], "Ga6": [3.99, -3.06, 3.39]}, "end, those over 0.1 Å from the start": {"H247": [-0.57, -1.3, 0.36], "H246": [0.6, -0.53, 1.97], "O216": [0.04, -1.16, -1.56], "O185": [-0.93, -1.71, 1.16], "Zn43": [1.23, 1.28, 2.04], "O87": [-1.76, 1.14, 1.74], "O195": [1.84, -1.8, 0.12], "O138": [1.03, 2.28, 0.44], "O211": [2.8, 0.05, 2.02], "Ga8": [-2.15, -0.57, 2.02], "O235": [-2.07, 0.2, -1.99], "Si172": [-1.5, -1.32, -2.13], "Si156": [1.92, -1.24, 1.63], "Si141": [1.32, -2.11, -1.39], "O210": [-2.31, -2.34, -1.21], "In34": [-2.17, -3.34, 0.55], "O99": [3.62, 1.67, -0.15], "O129": [2.55, -1.76, -2.31], "O103": [-3.59, -1.55, 1.41], "O81": [2.1, -2.55, 2.55], "O187": [-2.1, -0.97, 3.78], "In23": [0.5, -3.89, 3.05], "O118": [-5.35, -0.02, 0.11], "O92": [-1.5, -4.13, 2.46], "O213": [4.87, -1.58, 2.15], "Si153": [-5.14, -1.46, 0.87], "Si152": [5.12, 1.52, 0.43], "O94": [-5.4, -2.85, 0.04], "In29": [4.55, 0.15, 3.37], "Ga6": [3.98, -3.05, 3.33], "O119": [-4.8, 2.05, 4.93]}}, "other_routes_in_r²SCAN": ["Its top lies 0.66 eV over the given one's."], "run_times": ["r²SCAN relaxation in our DFT code (245 atoms): 102 s on 16 vCPUs (AMD EPYC).", "r²SCAN single point with a search for lower states in our DFT code, 4 runs (245 to 247 atoms): 126 to 292 s each on 16 vCPUs (AMD EPYC, Intel Xeon).", "sketches of the reaction's routes from a model of springs: 5 s on 2 vCPUs (AMD EPYC).", "searches for saddles and their ends with a learned potential, and not DFT (247 atoms): 57 s on one shared H100.", "r²SCAN single point in our DFT code, 2 runs (247 atoms): 45 to 70 s each on 16 vCPUs (AMD EPYC, Intel Xeon).", "r²SCAN relaxation of a reaction's end in our DFT code, 6 runs (247 atoms): 77 to 306 s each on 16 vCPUs (AMD EPYC, Intel Xeon).", "r²SCAN elastic band in our DFT code, 2 runs (247 atoms): 2,494 to 4,271 s each on 16 vCPUs (Intel Xeon).", "HSE06 relaxation in our DFT code (245 atoms): 22 s on one H200.", "HSE06 single point with a search for lower states in our DFT code, 4 runs (245 to 247 atoms): 33 to 40 s each on one H200.", "HSE06 relaxation of a reaction's end in our DFT code, 2 runs (247 atoms): 15 to 21 s each on one H200.", "HSE06 elastic band in our DFT code (247 atoms): 164 s on one H200.", "HISS single point with a search for lower states in our DFT code, 4 runs (245 to 247 atoms): 49 to 61 s each on one H200.", "RPBE single point with a search for lower states in our DFT code, 4 runs (245 to 247 atoms): 87 to 273 s each on 16 vCPUs (AMD EPYC, Intel Xeon).", "r²SCAN+rVV10 single point with a search for lower states in our DFT code, 4 runs (245 to 247 atoms): 108 to 210 s each on 16 vCPUs (AMD EPYC, Intel Xeon).", "r²SCAN displacements of hydrogen in our DFT code, 3 runs (247 atoms): 266 to 647 s each on 16 vCPUs (AMD EPYC, Intel Xeon)."]}